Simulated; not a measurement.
{"formula": "Hf3Ni2IrGa3", "space_group": "P-62m", "property": "optical response and colour of a metal", "method": {"name": "r²SCAN", "program": "dft", "known_error": "In our tests on 21 metals, its reflectance near 633 nm missed the measured one by 4 percentage points in the median, but by 19 to 28 in copper, TiN and AuAl₂, and in an earlier test by 38 in VN."}, "notes": ["The spectrum is that of independent particles, without local fields or spin–orbit coupling. The free electrons' damping isn't calculated, but taken as 0.1 eV. The transitions between bands are smeared by 0.1 eV, and their lifetimes, which would smooth peaks and dips, are left out.", "A reflectance is a flat surface's at normal incidence, and the colour is that of its mirror reflection in daylight. They and ε are means over polarisations. The film is free-standing and has that mean ε, and the sunlight is AM1.5G. The sphere is far smaller than the wavelength, and a value for a range is a mean over photon energy.", "The lowest plasmon is taken as the first energy at which ε₁ rises through zero with an ε₂ under 2, or under 5 if that zero is sharp. The strongest peak of energy loss can lie far higher. Over 8 eV ε₁ often grazes zero, so the plasmon can be many eV wide, and another zero could have counted. Its energy hasn't been tested against measurement."], "values": {"unscreened_plasma_energy_of_free_electrons_eV": 2.98, "least_unscreened_plasma_energy_over_polarisations_eV": 1.47, "polarisation_of_plasmon_and_onset": "along c", "lowest_plasmon_eV": 17.66, "interband_onset_eV": null, "reflectance_percent": {"450 nm": 54, "550 nm": 51, "633 nm": 48, "650 nm": 49}, "permittivity_at_633_nm": {"ε1": 13, "ε2": 20}, "interband_ε2": {"0.5 eV": 30, "0.75 eV": 28, "1 eV": 20, "1.25 eV": 12, "1.5 eV": 19, "2 eV": 19, "3 eV": 16, "5 eV": 11}, "colour_CIELAB": {"L*": 76, "a*": -2, "b*": -3, "C*": 4}, "sunlight_absorbed_by_an_opaque_piece_percent": 49, "daylight_through_a_10_nm_film_percent": 19, "width_of_hyperbolic_range_eV": 0.13, "absorption_of_a_small_sphere_in_water_um2_per_um3": {"400 to 700 nm": 10, "700 to 1350 nm": 4.7}, "mean_interband_ε2_from_800_to_2500_nm": 22}, "structure": {"cell": {"a": 6.949, "c": 3.406}, "sites": [["Hf", "3f", 0.3992, 0, 0], ["Ni", "2d", "1/3", "2/3", 0.5], ["Ir", "1a", 0, 0, 0], ["Ga", "3g", 0.7235, 0, 0.5]], "relaxed_in": "r²SCAN", "starting_structure": "a calculated one from the Open Quantum Materials Database"}, "ground_state": {"method": "r²SCAN", "program": "dft", "energy_above_hull_meV_per_atom": 58, "magnetic_order": "none"}, "notes_on_the_results": {"notes": ["The free electrons' plasma energy is 2.98 eV (1.5 across c and 4.7 along c). The plasmon is given for light polarised along c, where the crystal conducts best. That polarisation's ε₁ first rises through zero at 1.10 eV, but with an ε₂ of 10 that is too damped to count as a plasmon. The lowest zero that is sharp, or has little loss, is the plasmon at 17.66 eV.", "Up to 8 eV, the mean ε₂ of the transitions between bands has local peaks of 45 at 0.6 eV and 26 at 2.5 eV. For light polarised along c, the ε₂ of the transitions between bands is already over 1 at 0.3 eV, the lowest energy that is looked at, so no onset is given. A clear window, in which it stays under 1 just above the plasmon, is looked for only where the plasmon lies under 5 eV.", "At 633 nm, depending on the polarisation, it reflects 51% across c and 44% along c, a contrast of 6 points by the unrounded values.", "Between 0.5 and 5 eV, a small sphere of it in water absorbs with its most prominent peak at 1.09 eV, where its cross-section for each volume is 6.2 μm² per μm³ and ε is −0.45 + 10i for the polarisation that absorbs most. By 5 eV that cross-section has risen further, to 46. The sphere's plasmon needs ε₁ near −3.5 and a small ε₂.", "From 0.37 eV to 0.50 eV the crystal is hyperbolic: ε₁ is negative for one polarisation and positive for another, and in both larger in size than ε₂. The loss matters least at 0.47 eV, where ε is 37 + 29i across c and −60 + 46i along c. Its lower end is set by the positive ε₁, and just beyond it ε is 27 + 28i across c. Its upper end is set by the negative ε₁, and just beyond it ε is −46 + 47i along c."]}, "run_times": {"this_property": ["r²SCAN single point with independent-particle optics (9 atoms, 637 k-points, 161 bands, k·p interpolation between the k-points): 2.5 min on 4 vCPUs (AMD EPYC)."]}}